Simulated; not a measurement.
{"fragment": "CH2CH", "formula": "C2H3", "face": "hexagonal MoSi₂(10-11)", "about": "Part of a network of reactions for the thermal atomic layer deposition of MoSi2 on itself. The slab was cut from the crystal at rev-vdW-DF2's lattice (a = 4.612, c = 6.600 Å), and is 6.8 Å thick, with its lowest 45% of atoms held and Si outermost. In rev-vdW-DF2 it had the lowest surface energy, by only 0.7%, of 24 endings of 6 low-index faces that aren't polar, each in its smallest cell, at chemical potentials midway between those of the film's equilibria with its two neighbouring solids. In rev-vdW-DF2's tests of this slab with Cl, CO and an adatom, a finer k-mesh than the energies' moved an energy of adsorption by up to 0.02 eV (1.5%), a wider cell (where the site was the same) by 0.02 eV (1.3%), and more held layers by 0.03 eV (2.0%), where the percentages are of those energies' mean size. The solid MoSi2 of a cycle's reactions is the usual form, against which this one's static energy is +0.028 eV an atom in rev-vdW-DF2. The film is taken to be this form of the crystal, though it may grow in another, or be amorphous.", "method": "Plane-wave PAW DFT. rev-vdW-DF2 made the structures and vibrations, from starts that learned potentials proposed, and r²SCAN+rVV10, optB88-vdW and RPBE are single points on those structures. optB88-vdW is close kin to rev-vdW-DF2, so their agreement shows little, and RPBE has no dispersion, so it binds large fragments too weakly. A star marks what is adsorbed. Each fragment is alone in its cell on a clean face, where a film that grows is crowded and rough. Energies are electronic, with no zero-point energy unless they say so. The slab is Mo18Si42, with its lowest 27 atoms held, in a cell of 1.07 nm² by 22.5 Å, with a dipole correction. Its k-mesh is 2×2 shifted for structures and 3×3 for energies, which are extrapolated from a Gaussian smearing of 0.2 eV. Each energy had a search for lower electronic states. rev-vdW-DF2's also tested for a magnet, and the other methods have spin only where it found one. Free molecules and solids were relaxed in rev-vdW-DF2 too, in cells and meshes of their own, and each method has one cutoff for them and the slab. Atoms count as bonded within 1.22 times the sum of their covalent radii plus 0.1 Å, and hollows of different stacking aren't told apart. Wavenumbers are with the slab held still, so by the reduced mass the stretch of a bond to one of its atoms is too low, by up to about half where that atom is much the lighter.", "search": "The learned potential PET-MAD relaxed 40 starts, which were made by docking it at random sites. It then tried 16 changes to the lowest. Another learned potential relaxed 96 more starts. DFT relaxed 5 of the proposed structures.", "known_errors": ["Against 9 binding energies of H, O and small molecules on Ru, Rh and Ir, derived from measurements, the mean absolute error was 0.33 eV (29% of the mean size) in rev-vdW-DF2, 0.49 (43%) in r²SCAN+rVV10, 0.33 (29%) in optB88-vdW and 0.29 (25%) in RPBE. In rev-vdW-DF2, all of them were too strong. RPBE's error is mostly that of NH₃ and two alkanes, which it binds too weakly or not at all. In rev-vdW-DF2, 7 differences between them of over 0.2 eV (0.61 on average) were 25% off, and 100% had the right sign. So rev-vdW-DF2 missed our pass mark (0.2 eV and 25%, with differences under 50% off and 85% right in sign). Trends between faces are barely tested. No measured case had a halogen, a precursor or a large ligand, or was on Mo or a compound.", "A random 75 early fragments were searched again, about three times as hard and from another seed. In rev-vdW-DF2 that found a state over 0.1 eV lower (3% of a mean formation energy) in 6 of them, by at most 0.8 eV. The larger ones among them had had about 50 to 65 starts on PET-MAD, where later ones have 112."], "formation_energy_eV": {"reaction": "2 CH4(g) → CH2CH* + 2.5 H2(g)", "rev-vdW-DF2": 1.48, "r²SCAN+rVV10": 1.62, "optB88-vdW": 1.49, "RPBE": 2.28, "range": "0.80 eV, 47% of their mean size (0.14 eV without RPBE)", "signs": "agree"}, "in_rev-vdW-DF2": {"bonded": "C to 1 Mo and 1 Si; C to 1 Mo", "bonds_to_the_slab_Å": {"C1–Si(s)": [1.87], "C1–Mo(s)": [2.34], "C3–Mo(s)": [2.51]}, "own_bonds_Å": {"C1–H2": 1.1, "C1–C3": 1.4, "C3–H4": 1.09, "C3–H5": 1.09}, "bader_charge_e": -0.91, "bader_charges_e": {"C1": -0.87, "H2": 0.04, "C3": -0.16, "H4": 0.04, "H5": 0.04}, "work_function_eV": {"clean": 5.07, "with_it": 4.72}, "d_band_centre_of_the_bonded_atoms_when_clean_eV": -0.1, "largest_move_of_a_slab_atom_Å": 0.47, "wavenumbers_cm-1": "150 233 299 418 523 686 850 918 981 1194 1278 1444 3003 3008 3095", "poses_and_their_eV_above_it_on_the_structures_mesh": [["C to 1 Mo and 1 Si; C to 1 Mo", 0.0], ["C to 2 Si; C to 1 Si", 0.25], ["C to 1 Mo and 1 Si; C to 1 Mo", 0.26], ["C to 2 Si; C to 1 Si", 0.49], ["C to 1 Mo and 1 Si; C to 1 Si", 0.65]], "structure_Å": "C1 0.00 0.00 0.82; H2 0.65 -0.85 1.05; C3 0.37 1.25 1.34; H4 1.26 1.31 1.97; H5 -0.38 2.02 1.53; Mo(s) 0.82 1.03 -1.11; Si(s) -1.67 -0.46 0.11"}, "run_times": ["a search for a fragment's poses with the learned potential PET-MAD (65 atoms): 129 s on 16 vCPUs (AMD EPYC).", "relaxations with a learned potential, and not DFT (65 atoms): 10 s on one shared H100.", "rev-vdW-DF2 relaxation of a slab, 6 runs (60 to 65 atoms): 32 to 136 s each on 16 vCPUs (AMD EPYC, Intel Xeon).", "rev-vdW-DF2 single point on a slab, with a search for lower electronic states, 3 runs (60 to 65 atoms): 17 to 253 s each on 16 vCPUs (AMD EPYC, Intel Xeon).", "r²SCAN+rVV10 single point on a slab, with a search for lower electronic states, 2 runs (60 to 65 atoms): 61 to 82 s each on 16 vCPUs (AMD EPYC, Intel Xeon).", "optB88-vdW single point on a slab, with a search for lower electronic states, 2 runs (60 to 65 atoms): 28 to 101 s each on 16 vCPUs (AMD EPYC, Intel Xeon).", "RPBE single point on a slab, with a search for lower electronic states, 2 runs (60 to 65 atoms): 23 to 34 s each on 16 vCPUs (AMD EPYC, Intel Xeon).", "rev-vdW-DF2 force constants of an adsorbate by finite differences in the DFT code (65 atoms): 867 s on 16 vCPUs (Intel Xeon)."]}